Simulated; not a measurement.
{"formula": "CsSnI3", "space_group": "Pnma", "property": "relaxed structure and ground state", "method": {"name": "vdW-DF2", "program": "VASP 6.6.1", "in_general": "The crystal is relaxed with density functional theory in VASP, a plane-wave PAW code, using vdW-DF2, a nonlocal van der Waals functional, with spin. DFT starts from a learned potential's guess (PET-MAD or PET-OMat) where that lies near the starting structure, and from the starting structure too where the guess goes far. A few collinear magnetic orders are tried wherever a moment survives, and the relaxation keeps the starting symmetry unless such an order lowers it. All this is at 0 K, for perfectly ordered crystals, without zero-point energy, spin–orbit coupling or a Hubbard U. VASP gives the energies, forces and stresses, and our own optimiser moves the atoms and the cell, with the stress corrected for the finite cutoff.", "caveats": ["Spin–orbit coupling, which is left out, may narrow this gap. In our tests on 207 iodides, pooled over methods from PBE and r²SCAN to hybrids and G₀W₀, it took 0.2 eV off the gap in the median, and up to 0.5.", "Two forms have this group. This is the yellow one, and the black perovskite is calculated apart."]}, "values": {"volume_Å3_per_atom": 48.74, "density_g_per_cm3": 4.31, "formation_energy_eV_per_atom": -1.059, "band_gap_eV": 2.05, "least_direct_gap_eV": 2.09, "magnetic_order": "none"}, "structure": {"cell": {"a": 10.802, "b": 4.942, "c": 18.257}, "sites": [["Cs", "4c", 0.0856, 0.25, 0.1709], ["Sn", "4c", 0.3382, 0.25, 0.9372], ["I", "4c", 0.1998, 0.25, 0.7879], ["I", "4c", 0.3372, 0.25, 0.502], ["I", "4c", 0.4705, 0.25, 0.1155]], "relaxed_in": "vdW-DF2", "starting_structure": "a measured one from the Crystallography Open Database", "before_relaxation": {"space_group": "Pnma", "cell": {"a": 10.349, "b": 4.763, "c": 17.684}, "sites": [["Cs", "4c", 0.0862, 0.25, 0.1696], ["Sn", "4c", 0.343, 0.25, 0.937], ["I", "4c", 0.204, 0.25, 0.7913], ["I", "4c", 0.3334, 0.25, 0.4993], ["I", "4c", 0.4694, 0.25, 0.1182]]}}, "measured": ["Measured at 300 K: a = 10.349 Å, b = 4.763 Å and c = 17.684 Å (Chung et al., Journal of the American Chemical Society, 2012; COD 4117956). The relaxed volume is 11.8% larger. In the measured cell, the relaxed fractional coordinates put every atom within 0.08 Å of its measured place."], "notes_on_the_results": {"notes": ["Relaxed CsSnI₃: space group Pnma, 20 atoms in the primitive cell, 48.74 Å³ per atom, 4.31 g/cm³", "Neighbours: Cs has 9 I at 4.01 to 4.28 Å. Sn has 6 I at 3.11 to 3.55 Å [SnI₆ octahedron, uneven bonds, angles 84 to 96°]. I1 has 1 Sn at 3.11 Å and 4 Cs (2 at 4.01 and 2 at 4.02 Å). I2 has 2 Sn at 3.33 Å (96° apart) and 3 Cs (2 at 4.04 and 1 at 4.14 Å). I3 has 3 Sn (2 at 3.36 and 1 at 3.55 Å) and 2 Cs at 4.09 and 4.28 Å.", "Formation energy: −1.059 eV per atom, from bcc Cs (space group Im-3m), grey Sn (space group Fd-3m) and solid I₂ (space group Cmce).", "Magnetism: no moments survive from a start with parallel spins.", "Band gap (vdW-DF2): 2.05 eV, indirect, from a point near k = (0, 0.18, 0) to the zone-boundary point k = (0.5, 0, 0.5). The least direct gap is 2.09 eV, at a point near k = (0.4, 0, 0). Spin–orbit coupling, which is left out, may narrow this gap. In our tests on 207 iodides, pooled over methods from PBE and r²SCAN to hybrids and G₀W₀, it took 0.2 eV off the gap in the median, and up to 0.5. Here k is in the reciprocal axes of the conventional cell."]}, "run_times": {"this_calculation": ["VASP, vdW-DF2 single point (20 atoms, 6 k-points, spin-polarised, light settings): 2.1 min on 32 vCPUs (AMD EPYC).", "The learned potential PET-OMat, finite-difference Hessian to precondition DFT's relaxation, 2 runs (20 atoms): 11 to 13 s each on 4 vCPUs (Intel Xeon).", "VASP, vdW-DF2 relaxation, 2 runs (20 atoms): 6.5 min (6 k-points, 6 steps) and 11 min (30 k-points, 4 steps) on 32 vCPUs (AMD EPYC).", "VASP, vdW-DF2 single point with band energies (20 atoms, 12 k-points, bands at 78 k-points): 12 min on 32 vCPUs (AMD EPYC).", "Together these used 17 vCPU-hours."]}}